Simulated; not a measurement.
{"formula": "YAgAu", "space_group": "I4mm", "property": "electric field gradients and quadrupole couplings", "method": {"name": "r²SCAN", "program": "dft", "known_error": "These runs use's own PAW data, which differ from the ground state's."}, "notes": ["The gradients are for atoms at rest. Vzz is the tensor's principal value of largest size. A coupling is the size of eQVzz/h, for the isotope's tabulated quadrupole moment Q (Stone, IAEA, INDC(NDS)-0833, 2021).", "Spin–orbit coupling is left out, which can move the gradients at and beside Au. In our tests it moved some heavy elements' by next to nothing, and Bi's in Bi₂Se₃ by over half."], "caution": "Some of these results are doubtful; see the notes after them.", "values": {"sites": {"Y": {"Vzz_1e21_V_per_m2": 0.37, "asymmetry": 0.0}, "Ag": {"Vzz_1e21_V_per_m2": -2.02, "asymmetry": 0.0}, "Au": {"Vzz_1e21_V_per_m2": -13.5, "asymmetry": 0.0, "Vzz_axis": "along c (along its bonds to Ag and Y)", "isotope": "197Au", "quadrupole_coupling_size_MHz": 178, "highest_NQR_line_MHz": 89.1}}}, "structure": {"cell": {"a": 3.727, "c": 9.07}, "sites": [["Y", "2a", 0, 0, 0], ["Ag", "2a", 0, 0, 0.3262], ["Au", "2a", 0, 0, 0.6605]], "relaxed_in": "r²SCAN", "starting_structure": "a calculated one from the Open Quantum Materials Database"}, "ground_state": {"method": "r²SCAN", "program": "dft", "energy_above_hull_meV_per_atom": 0, "magnetic_order": "none"}, "notes_on_the_results": {"notes": ["By Löwdin's projections in the DFT code, Au's d orbitals hold 9.63 electrons, and dxy + dx²−y² − (dxz + dyz)/2 − dz² is +0.02, with z along the axis of Vzz. These counts move charge from anions to cations, so they compare only between sites with like neighbours, and to about 0.03 electron. A positive imbalance makes Vzz more positive, but uneven p orbitals, which aren't counted, often outweigh it.", "The gradient at Au is less sure than the known error says. Those of linear gold(I) were 11 to 38% too small, and those of square-planar gold(III) up to 1.9 mm/s off, most of all where the measured one is near zero.", "At Y and Ag, a coarser mesh of k-points may change the gradient by up to a quarter, or by 0.04 × 10²¹ V/m² where it is small."]}, "run_times": {"this_property": ["r²SCAN single point with electric field gradients (3 atoms, 16,200 k-points): 1.9 min on 4 vCPUs (Intel Xeon).", "r²SCAN single point with electric field gradients on a coarser k-mesh as a check (3 atoms, 6,561 k-points): 46 s on 4 vCPUs (Intel Xeon).", "r²SCAN single point (3 atoms, 3,888 k-points): 31 s on 4 vCPUs (AMD EPYC).", "Together these used 13 vCPU-minutes."]}}